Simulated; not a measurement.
{"formula": "ErZnAsO", "space_group": "P4/nmm", "property": "infrared spectrum", "method": {"name": "r²SCAN, from the harmonic vibrations at Γ and the Born charges", "program": "our DFT code", "known_error": "In our tests of r²SCAN on 200 measured infrared and Raman lines of 41 crystals, half of the frequencies were within 1.6% and nine in ten within 7%, soft ones worst, but no intensity was compared with a measurement; none of those tests used our PAW files with 4f in the core."}, "notes": ["By symmetry, the optical modes are 2A1g + 2B1g + 4Eg, seen in Raman spectra alone; and 3A2u + 3Eu, seen in infrared spectra alone.", "Only a few kinds of bond are examined in naming a mode's motion, so it may also stretch others.", "The lines are at their harmonic, transverse frequencies. Stability away from Γ wasn't calculated. Intensities are areas, averaged over directions and for a mole of the formula as it's written. A relative one has the largest as 100, and is null where symmetry forbids the line. Brackets give the direction of the field that is absorbed. Only the main shares of the kinetic energy are given.", "The remaining notes are on the crystal's structure and ground state.", "Er is calculated as trivalent, with its 4f electrons held in the core, so their moment and levels are left out. Its PAW file is pslibrary's, regenerated with an added f projector that was set by agreement with VASP.", "The gap in r²SCAN is typically 20 to 30% too narrow, by our tests."], "values": {"infrared_active_lines": 6, "strongest_line_cm-1": 365, "its_intensity_km_per_mol": 1340, "total_intensity_km_per_mol": 2921, "highest_polar_longitudinal_frequency_cm-1": 555, "lines": [{"frequency_cm-1": 44, "symmetry": "Eu (⊥ c)", "relative_intensity": 3, "raman_active": false, "kinetic_energy": "Er 41%, Zn 34%, As 23%"}, {"frequency_cm-1": 91, "symmetry": "A2u (∥ c)", "relative_intensity": 4, "raman_active": false, "kinetic_energy": "Er 43%, As 34%, Zn 22%"}, {"frequency_cm-1": 103, "symmetry": "Eg", "relative_intensity": null, "raman_active": true, "kinetic_energy": "As 57%, Zn 25%, Er 17%"}, {"frequency_cm-1": 121, "symmetry": "Eg", "relative_intensity": null, "raman_active": true, "kinetic_energy": "Er 83%"}, {"frequency_cm-1": 123, "symmetry": "B1g", "relative_intensity": null, "raman_active": true, "kinetic_energy": "Zn 100%"}, {"frequency_cm-1": 152, "symmetry": "Eu (⊥ c)", "relative_intensity": 35, "raman_active": false, "kinetic_energy": "As 54%, Zn 45%"}, {"frequency_cm-1": 170, "symmetry": "A1g", "relative_intensity": null, "raman_active": true, "kinetic_energy": "Er 98%"}, {"frequency_cm-1": 194, "symmetry": "Eg", "relative_intensity": null, "raman_active": true, "kinetic_energy": "Zn 69%, As 31%"}, {"frequency_cm-1": 202, "symmetry": "A1g", "relative_intensity": null, "raman_active": true, "kinetic_energy": "As 98%"}, {"frequency_cm-1": 230, "symmetry": "A2u (∥ c)", "relative_intensity": 11, "raman_active": false, "kinetic_energy": "Zn 57%, As 39%"}, {"frequency_cm-1": 365, "symmetry": "Eu (⊥ c)", "relative_intensity": 100, "raman_active": false, "kinetic_energy": "O 93%", "motion": "stretches Er–O"}, {"frequency_cm-1": 371, "symmetry": "B1g", "relative_intensity": null, "raman_active": true, "kinetic_energy": "O 100%", "motion": "stretches Er–O"}, {"frequency_cm-1": 459, "symmetry": "A2u (∥ c)", "relative_intensity": 64, "raman_active": false, "kinetic_energy": "O 91%", "motion": "stretches Er–O"}, {"frequency_cm-1": 526, "symmetry": "Eg", "relative_intensity": null, "raman_active": true, "kinetic_energy": "O 100%", "motion": "stretches Er–O"}]}, "structure": {"origin_choice": 2, "cell": {"a": 3.901, "c": 8.821}, "sites": [["Er", "2c", 0.25, 0.25, 0.3799], ["Zn", "2a", 0.75, 0.25, 0], ["As", "2c", 0.25, 0.25, 0.817], ["O", "2b", 0.75, 0.25, 0.5]], "relaxed_in": "r²SCAN", "starting_structure": "a calculated one from the Materials Project"}, "ground_state": {"method": "r²SCAN", "program": "our DFT code", "energy_above_hull_meV_per_atom": 0, "magnetic_order_without_4f_moments": "none"}, "notes_on_the_results": {"notes": ["The Born charges, as means over directions and each element's atoms, are 4.70 for Er, 1.55 for Zn, −2.89 for As and −3.35 for O. A line's dipole needn't follow from the mean Born charges, since their principal values run from 0.87 to 1.89 for Zn and from −3.36 to −1.95 for As."]}, "run_times": {"this_property": ["Our DFT code, r²SCAN DFPT Γ-point phonons, permittivity and Born charges with their ground state (8 atoms, 100 k-points, 1,176-point k-mesh for the field's response in a reduced basis, 2,048-point k-mesh for the sum of the electric susceptibility): 1.8 min on 16 vCPUs (AMD EPYC)."]}}